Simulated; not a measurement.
{"formula": "CrSbS2", "space_group": "R-3m", "property": "band gap", "method": {"name": "HSE06, without phonons or spin–orbit coupling", "program": "dft", "known_error": "In our tests HSE06 left no gap in two magnets that are measured to have one of about 1 eV or more."}, "notes": ["The calculation keeps the crystal's symmetry, so it could miss a gap that needs orbitals or charges to order, or atoms to pair.", "The remaining notes are on the crystal's structure and ground state.", "Without a U, r²SCAN can turn an insulating sulfide or selenide with moments into a metal, as r²SCAN did GaV₄S₈ in our tests, though most such metals had no gap in HSE06 either.", "r²SCAN can give a metal moments that are too large, or that the real one lacks, and can choose the wrong order."], "structure": {"cell": {"a": 3.477, "c": 24.065}, "sites": [["Cr", "3a", 0, 0, 0], ["Sb", "3b", 0, 0, 0.5], ["S", "6c", 0, 0, 0.3871]], "relaxed_in": "r²SCAN", "starting_structure": "a calculated one from the Alexandria database"}, "values": {"band_gap_eV": 0.0}, "ground_state": {"method": "r²SCAN", "program": "dft", "energy_above_hull_meV_per_atom": 45, "band_gap_eV": 0.0, "band_gap_with_spin_orbit_eV": 0.0, "magnetic_order": "antiferromagnetic"}, "run_times": {"this_property": ["HSE06 single point with band energies, 2 runs (8 atoms, 121 k-points, bands at 6 k-points, spin-polarised): 40 to 46 s each on 16 vCPUs (AMD EPYC).", "PBEsol+U single point, 6 runs (8 atoms, 25 k-points, spin-polarised): 5 to 7 s each on 4 vCPUs (AMD EPYC), summing to 36 s.", "PBEsol+U search for the lowest filling of the orbitals (8 atoms, 25 k-points, spin-polarised, light settings): 6 s on 4 vCPUs (AMD EPYC).", "Together these used 26 vCPU-minutes."]}}